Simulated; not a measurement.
{"formula": "LaYPtCu", "space_group": "Amm2", "property": "plasma frequency and Fermi velocity", "method": {"name": "r²SCAN", "program": "The DFT code and BoltzTraP2 26.3.1", "known_error": "In our tests on 28 metals, its plasma frequencies missed the measured ones by 13% in the median and were mostly too high, most of all in the magnets Fe and FeSn, at 1.7 and 2.6 times the measured."}, "notes": ["BoltzTraP2 interpolated the bands from 369 irreducible k-points. The sums over the Fermi surface are at 300 K, without spin–orbit coupling. The plasma frequency is Drude's, unscreened. All electrons are taken to have one mean free path λ, which isn't calculated. Correlations that make electrons heavier are left out."], "structure": {"cell": {"a": 4.511, "b": 3.902, "c": 10.696}, "sites": [["La", "2a", 0, 0, 0], ["Y", "2b", 0.5, 0, 0.2752], ["Pt", "2a", 0, 0, 0.7191], ["Cu", "2b", 0.5, 0, 0.5672]], "relaxed_in": "r²SCAN", "starting_structure": "a calculated one from the Alexandria database"}, "values": {"plasma_frequency_eV": 4.09, "rms_fermi_velocity_1e5_m_per_s": 4.45, "resistivity_times_mean_free_path_1e-16_ohm_m2": 14.4, "lowest_plasma_frequency_eV": 3.34, "highest_plasma_frequency_eV": 4.47, "resistivity_times_mean_free_path_along_best_axis_1e-16_ohm_m2": 12.4, "resistivity_times_mean_free_path_along_worst_axis_1e-16_ohm_m2": 18.9}, "ground_state": {"method": "r²SCAN", "program": "dft", "energy_above_hull_meV_per_atom": 39, "magnetic_order": "none"}, "notes_on_the_results": {"notes": ["The plasma frequency is 4.47 eV along a, 4.36 along b and 3.34 along c, with a root mean square of 4.09. On their own k-mesh, these sums have 0.76 states per eV and atom at the Fermi level.", "The resistivity times λ is 12.4 × 10⁻¹⁶ Ω m² along a, 13.4 along b and 18.9 along c, with a harmonic mean of 14.4."]}, "run_times": {"this_property": ["r²SCAN single point with band energies, 3 runs (4 atoms, 480 k-points): from 21 s (bands at 136 k-points) to 33 s (bands at 320 k-points) on 4 vCPUs (AMD EPYC), summing to 79 s.", "BoltzTraP2, band interpolation and Boltzmann transport, 2 runs (4 atoms, 4 bands): 4 s (136 irreducible k-points) and 5 s (369 irreducible k-points) on 4 vCPUs (AMD EPYC).", "Together these used 5.9 vCPU-minutes."]}}